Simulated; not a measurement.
{"formula": "Hf5ZrFe6", "space_group": "Cmmm", "property": "electric field gradients and quadrupole couplings", "method": {"name": "r²SCAN", "program": "dft", "known_error": "In our tests on 74 crystals, none a known magnet or with a U, 83 quadrupole couplings lay typically 10% from the measured ones, but small ones can be far off, and in four salts with nearly degenerate d orbitals Fe's Mössbauer splittings were mostly 1.6 to 3 times too large."}, "notes": ["The gradients are for atoms at rest. Vzz is the tensor's principal value of largest size. A coupling is the size of eQVzz/h, for the isotope's tabulated quadrupole moment Q (Stone, IAEA, INDC(NDS)-0833, 2021). A site's number counts its element's sites in the structure's order.", "Spin–orbit coupling is left out, which can move the gradients at and beside Hf. In our tests it moved some heavy elements' by next to nothing, and Bi's in Bi₂Se₃ by over half.", "The gradients are those of the magnetic state, whose order, uneven filling of the orbitals or slight distortion can give a site a gradient or an asymmetry that the structure's symmetry forbids. Where it makes a site's atoms differ, the largest is given. An NQR line leaves out the hyperfine field of that order, which would split it.", "The remaining notes are on the crystal's structure and ground state.", "r²SCAN puts the magnetic metals Cr, Fe and Co too low in energy beside many of their compounds, so one that has been made can seem unstable, most of all where that element is among its competing phases.", "r²SCAN can give a metal moments that are too large, or that the real one lacks, and can choose the wrong order."], "caution": "Some of these results are doubtful; see the notes after them.", "structure": {"cell": {"a": 4.459, "b": 13.38, "c": 6.236}, "sites": [["Hf", "2a", 0, 0, 0], ["Hf", "4i", 0, 0.3333, 0], ["Hf", "4j", 0, 0.3325, 0.5], ["Zr", "2d", 0, 0, 0.5], ["Fe", "4l", 0, 0.5, 0.2489], ["Fe", "8n", 0, 0.1672, 0.2494]], "relaxed_in": "r²SCAN", "starting_structure": "a calculated one from the Alexandria database"}, "values": {"sites": {"Hf1": {"Vzz_1e21_V_per_m2": 3.73, "asymmetry": 0.06, "Vzz_axis": "along c", "isotope": "177Hf", "quadrupole_coupling_size_MHz": 304, "highest_NQR_line_MHz": 65.0}, "Hf2": {"Vzz_1e21_V_per_m2": 1.84, "asymmetry": 0.06, "Vzz_axis": "along c", "isotope": "177Hf", "quadrupole_coupling_size_MHz": 150, "highest_NQR_line_MHz": 32.1}, "Hf3": {"Vzz_1e21_V_per_m2": 1.27, "asymmetry": 0.12, "Vzz_axis": "along c", "isotope": "177Hf", "quadrupole_coupling_size_MHz": 103, "highest_NQR_line_MHz": 22.1}, "Zr": {"Vzz_1e21_V_per_m2": 0.82, "asymmetry": 0.2, "isotope": "91Zr", "quadrupole_coupling_size_MHz": 3.47, "highest_NQR_line_MHz": 1.03}, "Fe1": {"Vzz_1e21_V_per_m2": 0.47, "asymmetry": 0.66}, "Fe2": {"Vzz_1e21_V_per_m2": 0.29, "asymmetry": 0.9}}}, "ground_state": {"method": "r²SCAN", "program": "dft", "energy_above_hull_meV_per_atom": 85, "magnetic_order": "antiferromagnetic"}, "notes_on_the_results": {"notes": ["At Zr, Fe1 and Fe2, a coarser mesh of k-points may change the gradient by up to a quarter, or by 0.04 × 10²¹ V/m² where it is small.", "Where the asymmetry is near 1, Vzz's sign and axis say little."]}, "run_times": {"this_property": ["r²SCAN single point with electric field gradients, 2 runs (12 atoms, spin-polarised): 79 s (480 k-points) and 3.0 min (1,050 k-points) on 16 vCPUs (AMD EPYC)."]}}